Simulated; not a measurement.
{"formula": "NaLiCaCl4", "space_group": "Imma", "property": "electric field gradients and quadrupole couplings", "method": {"name": "r²SCAN+rVV10", "program": "dft", "known_error": "In our tests on 74 crystals, 83 quadrupole couplings of various elements lay typically 10% from the measured ones, and within 25% four times in five, though small ones can be far off."}, "notes": ["The gradients are for atoms at rest. Vzz is the tensor's principal value of largest size. A coupling is the size of eQVzz/h, for the isotope's tabulated quadrupole moment Q (Stone, IAEA, INDC(NDS)-0833, 2021). A site's number counts its element's sites in the structure's order.", "The remaining notes are on the crystal's structure and ground state.", "The gap of a halide in r²SCAN+rVV10 is typically 25 to 35% too narrow, by our tests."], "caution": "Some of these results are doubtful; see the notes after them.", "structure": {"cell": {"a": 7.644, "b": 7.973, "c": 11}, "sites": [["Na", "4c", 0.25, 0.25, 0.25], ["Li", "4e", 0, 0.25, 0.6388], ["Ca", "4a", 0, 0, 0], ["Cl", "8h", 0, 0.0027, 0.2456], ["Cl", "8i", 0.2457, 0.25, 0.9984]], "relaxed_in": "r²SCAN+rVV10", "starting_structure": "a calculated one from the Alexandria database"}, "values": {"sites": {"Na": {"Vzz_1e21_V_per_m2": 0.3, "asymmetry": 0.91, "isotope": "23Na", "quadrupole_coupling_size_MHz": 0.76, "highest_NQR_line_MHz": 0.429}, "Li": {"Vzz_1e21_V_per_m2": -0.045, "asymmetry": 0.74, "isotope": "7Li", "quadrupole_coupling_size_MHz": 0.043, "highest_NQR_line_MHz": 0.024}, "Ca": {"Vzz_1e21_V_per_m2": -1.08, "asymmetry": 0.23, "isotope": "43Ca", "quadrupole_coupling_size_MHz": 1.06, "highest_NQR_line_MHz": 0.226}, "Cl1": {"Vzz_1e21_V_per_m2": 3.46, "asymmetry": 0.57, "Vzz_axis": "at 13° to its shortest bond (to Li)", "isotope": "35Cl", "quadrupole_coupling_size_MHz": 6.84, "highest_NQR_line_MHz": 3.6}, "Cl2": {"Vzz_1e21_V_per_m2": 2.86, "asymmetry": 0.9, "Vzz_axis": "towards a neighbouring Li", "isotope": "35Cl", "quadrupole_coupling_size_MHz": 5.66, "highest_NQR_line_MHz": 3.19}}}, "ground_state": {"method": "r²SCAN+rVV10", "program": "dft", "energy_above_hull_meV_per_atom": 24, "magnetic_order": "none"}, "notes_on_the_results": {"notes": ["By Löwdin's projections, Cl1's p orbital along the axis of Vzz holds 1.88 electrons, and the two across it 1.91 each on average; Cl2's p orbital along the axis of Vzz holds 1.86 electrons, and the two across it 1.88 each on average. These counts move charge from anions to cations, so they compare only between sites with like neighbours, and to about 0.03 electron. In our tests an imbalance of under 0.2 electron followed the gradient poorly.", "Where the asymmetry is near 1, Vzz's sign and axis say little."]}, "run_times": {"this_property": ["r²SCAN+rVV10 single point with electric field gradients (14 atoms, 5×5×5 k-mesh): 35 s on 4 vCPUs (Intel Xeon).", "r²SCAN+rVV10 single point (14 atoms, 5×5×5 k-mesh): 20 s on 4 vCPUs (Intel Xeon).", "Together these used 3.7 vCPU-minutes."]}}